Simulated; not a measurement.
{"formula": "RbNaO", "space_group": "P4/nmm", "property": "surface energy and band edges", "of": {"face": "(1 0 1)", "termination": "Rb, with Na at 0.49 Å beneath it as cut"}, "method": {"name": "r²SCAN on a slab, with HSE06 for the band edges that are marked so", "program": "dft", "known_error": "In our tests on ten faces, ionisation energies were on average 0.4 eV off in HSE06 and 0.8 in r²SCAN, and up to 1.1 and 1.7 too low (MgO), and seven faces' affinities 0.3 and 0.4 eV off on average, and up to 0.9 and 1.2; the surface energy is untested."}, "notes": ["The band edges are the crystal's own, and leave out the face's states in the gap.", "The cut breaks 12.9 Rb–O (3.05 Å) and 6.4 Na–O (2.38 Å) bonds per nm², for the two new faces together.", "The slab is bare and stoichiometric. A learned potential (PET-OMat) chose its cut and starting positions, from which r²SCAN relaxed it, with its middle held. A reconstruction may have been missed.", "The remaining notes are on the crystal's structure and ground state.", "The gap in r²SCAN is typically 20 to 30% too narrow, by our tests."], "caution": "Some of these results are doubtful; see the notes after them.", "values": {"surface_energy_J_per_m2": 0.39, "ionisation_energy_eV": 2.03, "electron_affinity_eV": -0.89, "ionisation_energy_hse06_eV": 2.52, "electron_affinity_hse06_eV": -1.16, "gap_at_face_eV": 1.31, "empty_surface_states_below_conduction_bottom_eV": 1.6, "tensile_surface_stress_averaged_over_directions_N_per_m": 1.3, "outer_atoms_move_out_from_slab_middle_A": {"Rb": -0.08}}, "structure": {"origin_choice": 2, "cell": {"a": 4.05, "c": 6.498}, "sites": [["Rb", "2c", 0.25, 0.25, 0.357], ["Na", "2a", 0.75, 0.25, 0], ["O", "2c", 0.25, 0.25, 0.8063]], "relaxed_in": "r²SCAN", "starting_structure": "a calculated one from the Materials Project", "slab": {"atoms": 42, "thickness_A": 24.1, "surface_cell": {"a": 4.05, "b": 7.66, "gamma": 90.0}}}, "ground_state": {"method": "r²SCAN", "program": "dft", "energy_above_hull_meV_per_atom": 0, "magnetic_order": "none"}, "notes_on_the_results": {"notes": ["The lowest of the face's empty states lies only 0.71 eV under the vacuum level, and so may reach well outside the face.", "The remaining notes are on the crystal's structure and ground state.", "Learned potentials relaxed some other structures of this formula and put them higher, and DFT didn't calculate them, so one may still be lower."]}, "run_times": {"this_property": ["The learned potential PET-OMat, first guess at the structure, which DFT may not use (6 atoms): 15 s on 4 vCPUs (Intel Xeon).", "The learned potential PET-OMat, screening and relaxations of candidate slabs, 3 runs (at most 128 atoms): from 47 s (1 face) to 3.6 min (12 faces) on 16 vCPUs, summing to 5.4 min.", "r²SCAN relaxation in a fixed cell (12 atoms, 16 k-points, cell with vacuum, 5 steps): 6 s on 4 vCPUs (AMD EPYC 9R45).", "r²SCAN single point, 2 runs: 5 s (6 atoms, 294 k-points) and 9 s (12 atoms, 49 k-points, cell with vacuum) on 4 vCPUs (Intel Xeon).", "r²SCAN relaxation in a fixed cell, 7 runs (cell with vacuum): from 12 s (18 atoms, 36 k-points, 2 steps) to 8.3 min (48 atoms, 8 k-points, 8 steps) on 16 vCPUs (Intel Xeon), summing to 16 min.", "r²SCAN single point, 10 runs: from 5 s (6 atoms, 120 k-points) to 92 s (30 atoms, 15 k-points, cell with vacuum) on 4 vCPUs (Intel Xeon), summing to 4.7 min.", "r²SCAN single point, 4 runs (cell with vacuum): from 24 s (48 atoms, 10 k-points) to 35 s (72 atoms, 10 k-points) on 16 vCPUs (Intel Xeon), summing to 1.9 min.", "r²SCAN single point with band energies, 4 runs (cell with vacuum): from 20 s (18 atoms, 49 k-points, bands at 23 k-points) to 2.6 min (72 atoms, 10 k-points, bands at 21 k-points) on 16 vCPUs (Intel Xeon), summing to 4.8 min.", "r²SCAN single point with band energies, 2 runs (6 atoms, bands at 1 k-point): 3 s (108 k-points) and 3 s (64 k-points) on 4 vCPUs (Intel Xeon).", "HSE06 single point with band energies (6 atoms, 108 k-points, bands at 3 k-points): 24 s on 16 vCPUs (Intel Xeon).", "HSE06 single point, 4 runs (cell with vacuum): from 14 s (24 atoms, 6 k-points) to 47 s (48 atoms, 3 k-points) on 16 vCPUs (Intel Xeon), summing to 1.8 min.", "Together these used 8.5 vCPU-hours.", "These runs were for 4 cuts of its faces together."]}}